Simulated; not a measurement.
{"formula": "Ti6VSb2", "space_group": "P-62m", "property": "Mössbauer parameters", "of": {"nucleus": "121Sb"}, "method": {"name": "r²SCAN", "program": "dft", "known_error": "In our tests its isomer shifts missed 16 measured ones by 0.5 mm/s on average, and its quadrupole couplings missed 83 measured ones of various elements, three of them Sb's, by 10% in the median."}, "notes": ["The parameters are for atoms at rest. Velocities are for the γ ray of 37.13 keV. The coupling is eQVzz, for the ground level's tabulated quadrupole moment Q of −543 mb (Stone, IAEA, INDC(NDS)-0833, 2021).", "The hyperfine field rests on the calculated magnetic order, leaves out its orbital and dipolar parts, and isn't given as a value. At Sb in Pd₂MnSb it was 15% too large (Phys. Rev. C 13, OSTI 7362589).", "The isomer shift is against InSb, from the density at the nucleus by a straight line that is fitted to the measured shifts of 16 sites. In our tests that line put InSb itself at +0.47 mm/s, and not at zero. How well it ranks similar crystals hasn't been tested.", "Spin–orbit coupling is left out, which can move the gradients at and beside Sb. In our tests it moved some heavy elements' by next to nothing, and Bi's in Bi₂Se₃ by over half.", "The gradients are those of the magnetic state, whose order, uneven filling of the orbitals or slight distortion can give a site a gradient or an asymmetry that the structure's symmetry forbids.", "The remaining notes are on the crystal's structure and ground state.", "r²SCAN can give a metal moments that are too large, or that the real one lacks, and can choose the wrong order."], "structure": {"cell": {"a": 7.303, "c": 3.505}, "sites": [["Ti", "3f", 0.3891, 0, 0], ["Ti", "3g", 0.7573, 0, 0.5], ["V", "1a", 0, 0, 0], ["Sb", "2d", "1/3", "2/3", 0.5]], "relaxed_in": "r²SCAN", "starting_structure": "a calculated one from the Alexandria database"}, "values": {"sites": {"Sb": {"isomer_shift_mm_per_s": 2.02, "quadrupole_coupling_mm_per_s": -2.55, "Vzz_1e21_V_per_m2": 5.83, "asymmetry": 0, "Vzz_axis": "along c", "contact_hyperfine_field_T": null}}}, "ground_state": {"method": "r²SCAN", "program": "dft", "energy_above_hull_meV_per_atom": 63, "magnetic_order": "antiferromagnetic"}, "notes_on_the_results": {"notes": ["At Sb the calculation gives a contact hyperfine field of size 8.6 T.", "By Löwdin's projections, Sb's valence shell holds 1.55 s and 3.93 p electrons, of which the p orbital along the axis of Vzz holds 1.26 electrons, and the two across it 1.34 each on average. These counts move charge from anions to cations, so they compare only between sites with like neighbours, and to about 0.03 electron. In our tests an imbalance of under 0.2 electron followed the gradient poorly. In a few test crystals an s electron was worth about −19 mm/s of shift, and a p electron +1."]}, "run_times": {"this_property": ["r²SCAN single point with electric field gradients, 2 runs (36 atoms, spin-polarised): 2.8 min (108 k-points) and 4.2 min (196 k-points) on 16 vCPUs (AMD EPYC).", "r²SCAN single point (36 atoms, 196 k-points, spin-polarised): 5.5 min on 16 vCPUs (AMD EPYC).", "Together these used 3.4 vCPU-hours."]}}